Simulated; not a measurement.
{"formula": "Y4Zn2S", "space_group": "C2/m", "property": "orbital make-up of the electronic states", "method": {"name": "r²SCAN, with Löwdin's projections of the states", "program": "our DFT code", "known_error": "In our tests on 61 crystals, our DFT code and VASP agreed within 0.05 eV on a centre and 1 point on a share nine times in ten, but another choice of orbitals often changes a share by 10 to 60% of itself, and typically moves a centre by 0.1 eV, or by 0.3 for an early metal's d and 0.7 for a metal's p."}, "notes": ["Our DFT code projects the states on free atoms' orbitals, made orthogonal by Löwdin's method, and our own script averages over energy, so counts and shares are approximate.", "A shell's centre is the mean energy of the middle 80% of its filled states, over all its element's atoms, and its marks are the means around their 10% and 90% points. Its count includes its share of the bonds, so a formally empty shell has one too.", "In our tests against measurement (in arXiv:1505.05245 and arXiv:2007.11150), r²SCAN put the d states of Zn and Cd 1.6 to 3.2 eV too high.", "Energies are from the Fermi level, and states are counted down to −17 eV. A shell may have gaps between its marks, so its centre is a mean and needn't be a level. Weight in a distant band can pull a mark far out, and the centre too.", "Densities of states are of both spins, and are converged to about 5%, except beside narrow peaks and in dips. Those at the Fermi level are averaged over about 0.1 eV, so beside a steep edge they take in its tail.", "The rest of the states lies in shells that aren't named, such as most elements' outer s, or in no orbital, as between the atoms. Most metals' empty p shells aren't projected on, so their neighbours' counts and shares take in part of that weight.", "The d shell of Y is wide enough to take in part of the neighbours' states, so its weight in the filled states and at the Fermi level can be too high."], "caution": "The crystal's structure or ground state is in some doubt; see the notes after the results.", "structure": {"cell": {"a": 12.661, "b": 3.89, "c": 8.637, "beta": 125.46}, "sites": [["Y", "4i", 0.0883, 0, 0.376], ["Y", "4i", 0.326, 0, 0.9132], ["Zn", "4i", 0.3866, 0, 0.3275], ["S", "2a", 0, 0, 0]], "relaxed_in": "r²SCAN", "starting_structure": "a calculated one from the Alexandria database"}, "values": {"filled_shells": {"Y 4d": {"electrons_per_atom": 2.2, "centre_eV": -1.69, "lower_mark_eV": -5.6, "upper_mark_eV": -0.3}, "Zn 3d": {"electrons_per_atom": 9.9, "centre_eV": -7.08, "lower_mark_eV": -7.3, "upper_mark_eV": -6.9}, "S 3p": {"electrons_per_atom": 4.6, "centre_eV": -5.06, "lower_mark_eV": -5.7, "upper_mark_eV": -3.8}}, "states_at_the_fermi_level_per_eV_per_atom": 0.49, "mean_states_per_eV_per_atom_in_ranges_from_the_fermi_level": {"−1.5 to 0 eV": 0.76, "−0.3 to 0 eV": 0.72, "0 to 0.3 eV": 0.68, "0 to 1.5 eV": 0.72}, "shares_at_the_fermi_level_percent": {"Y 4d": 75, "S 3p": 1, "the rest": 23}, "states_at_the_fermi_level_per_eV_per_atom_of_its_element": {"Y 4d": 0.64, "Zn 3d": 0.008, "S 3p": 0.036}}, "ground_state": {"method": "r²SCAN", "program": "our DFT code", "energy_above_hull_meV_per_atom": 24, "magnetic_order": "antiferromagnetic"}, "notes_on_the_results": {"notes": ["Within 1.5 eV of the Fermi level the density of states, per eV and atom and averaged over about 0.1 eV, is highest (1.04) at −0.45 eV. It stays above half of that from −1.33 to −0.03 eV. Within 1.5 eV of the Fermi level it is lowest (0.24) at the lower end of that range.", "The remaining notes are on the crystal's structure and ground state.", "DFT often gives a metal weak moments that the real one lacks, so this one's may not be real."]}, "run_times": {"this_property": ["Our DFT code, r²SCAN single point with density of states, 2 runs (7 atoms, 10×10×10 k-mesh, 19×19×19 k-mesh for the density of states, spin-polarised): 7.8 min each on 16 vCPUs (AMD EPYC)."]}}